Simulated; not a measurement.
{"material": "Al0.67Sc0.33N with B on 16.7% of the cation sites, stress-free", "series": ["Wurtzites with 8 B on cation sites, in a cell of 48 formula units, stress-free: the host changes", "Al0.67Sc0.33N with n B on cation sites, in a cell of 48 formula units, stress-free: the number n changes", "Al0.67Sc0.33N with 8 X on cation sites, in a cell of 48 formula units, stress-free: the element X changes"], "method": "Plane-wave PAW DFT in our DFT code, with static nuclei, in a neutral periodic cell of 48 formula units, Al24Sc16B8N48. Structures were searched with the learned potential PET-MAD, which also proposed the steps, and relaxed on r²SCAN+rVV10's forces at the k-point (¼, ¼, ¼). Values in r²SCAN, PBEsol and LDA are each relaxed again in that functional, on its own lattice, and HSE06's are single points on the r²SCAN+rVV10 structures. Energies, gaps and charges are taken on four k-points that include Γ, after a search for lower electronic states, which also tries spin in the main method, and in the others if the gap is narrow. A gap is between the last filled and the first empty level there, a defect's included. The smooth cutoff is centred at 570 eV, or 510 eV in HSE06. The cell's size and c/a are free, and it keeps its hexagonal shape. The cations are in one fixed quasi-random arrangement. Coordinations are Hoppe's effective ones, with their weighted bond lengths. The dopants' and vacancies' sites aren't searched again in the reversed state, so it can differ in energy. Uniform reversal is a climbing elastic band on which the columns of atoms along c are held in step. The atoms are otherwise free. A barrier is its top over the starting state. That top wasn't tested for a second unstable direction, so a lower way may lie beside it. The polarisation is half the charge that a reversal moves along c, by Berry phases. Those phases, and the images' and the reversed state's energies, are at (¼, ¼, ¼). The steepest slope is the field along c at which the band's own path would run downhill throughout. Nothing is relaxed in a field, so it only estimates the intrinsic coercive field. Real films switch by nuclei and moving walls, at lower fields. The free path holds no atoms, and its barrier depends on the cell's size. It was searched with PET-MAD, on which its way between the saddles rests. The other methods have only the saddle that is highest in the main one.", "known_errors": ["The checks against measurements give mean differences, for r²SCAN+rVV10 unless another method is named. Our marks were set beforehand. A value's is in brackets, and changes between compositions or stresses have to be within 50% of their size, with 80% going the right way.", "The polarisation, against the remanent one of AlScN, AlBN, AlYN, AlGdN, GaScN and ZnMgO films: 7% off on 15 values (mark 10%); the changes are 37% off; 6 of 6 go the right way. This met our marks.", "The steepest slope of a uniform reversal's energy against its polarisation, in stress-free cells, against alloy films' coercive fields: 4.0 times as large on 9 values (mark 50%). This missed our marks. In clamped AlScN it's 6 times. Films switch by nuclei and moving walls.", "That slope's relative changes, against those of coercive fields: the changes are 39% off; 12 of 14 go the right way. This met our marks.", "Barriers have no measured values. Other dopants weren't checked, nor the effects of vacancies.", "VASP's r²SCAN+rVV10 differs by 1% on 6 barriers (of 228 meV per formula unit on average).", "In undoped crystals, on 24 barriers (of 409 meV per formula unit on average), the differences from the RPA are 3% for r²SCAN+rVV10, 4% for r²SCAN, 8% for PBEsol, 4% for LDA and 2% for HSE06.", "The free path is searched twice, the second time harder, and the lower sound one is kept. ", "Our DFT code warns that the Berry phases' mesh is coarse, but 2×2×4 k-points changed 7 polarisations by 0.2% at most.", "Another quasi-random arrangement of the dopants changed 12 uniform barriers by 4% on average, and 19 meV per formula unit at most."], "starting_state": {"r²SCAN+rVV10": {"a_A": 3.218, "c_A": 4.843, "c_over_a": 1.505, "mean_u": 0.4084, "least_and_most_buckling_of_a_column_A": [-0.1, 0.75], "volume_per_cation_site_A3": 21.72, "by_element": {"Al": {"coordination": 4.0, "bond_A": 1.898, "bader_charge_e": 2.49}, "Sc": {"coordination": 4.1, "bond_A": 2.094, "bader_charge_e": 1.89}, "B": {"coordination": 3.1, "bond_A": 1.538, "bader_charge_e": 2.23}, "N": {"coordination": 2.8, "bond_A": 1.782, "bader_charge_e": -2.25}}}, "gap_eV": {"r²SCAN+rVV10": 2.53, "HSE06": 3.39}}, "uniform_reversal": {"by the layered hexagonal structure": {"motion": "Each buckled layer flattens, and buckles the other way.", "barrier_meV_per_formula_unit": {"r²SCAN+rVV10": 191.8, "r²SCAN": 197.1, "PBEsol": 156.9, "LDA": 154.8, "HSE06": 195.7}, "polarisation_uC_per_cm2": {"r²SCAN+rVV10": 102.6, "r²SCAN": 103.5, "PBEsol": 99.9, "LDA": 100.0}, "steepest_slope_as_a_field_there_and_back_MV_per_cm": {"LDA": [28.6, 15.0]}, "reversed_state's_energy_meV_per_formula_unit": {"r²SCAN+rVV10": 30.8, "r²SCAN": 27.8, "PBEsol": 32.4, "LDA": 35.4}, "no_field": "In r²SCAN+rVV10, r²SCAN and PBEsol the band takes another way, or is too irregular for one.", "r²SCAN+rVV10": {"anions'_mean_travel_against_the_cations_A": 0.927, "effective_charge_of_an_anion_over_that_travel_e": -3.0, "images": {"charge_switched_uC_per_cm2": [0.0, 0.7, 2.8, 14.3, 31.4, 66.2, 103.4, 136.7, 162.9, 179.3, 191.2, 199.4, 205.2], "energy_meV_per_formula_unit": [0.0, 24.3, 29.3, 49.9, 91.6, 161.6, 191.5, 169.4, 122.0, 79.6, 50.0, 35.4, 30.8], "largest_force_left_eV_per_A": 0.05}}, "top": {"r²SCAN+rVV10": {"a_A": 3.318, "c_A": 4.45, "c_over_a": 1.341, "mean_u": 0.5044, "least_and_most_buckling_of_a_column_A": [-0.41, 0.31], "volume_per_cation_site_A3": 21.21, "by_element": {"Al": {"coordination": 3.9, "bond_A": 1.926, "bader_charge_e": 2.5}, "Sc": {"coordination": 4.6, "bond_A": 2.102, "bader_charge_e": 1.87}, "B": {"coordination": 2.8, "bond_A": 1.523, "bader_charge_e": 2.2}, "N": {"coordination": 2.9, "bond_A": 1.801, "bader_charge_e": -2.24}}}, "gap_eV": {"r²SCAN+rVV10": 1.4, "HSE06": 2.21}}}}, "lowest_free_path_found": {"search": "PET-MAD relaxed 10 paths, towards 1 reversed state. The one that was kept, by its r²SCAN+rVV10 top, began as the route by the layered hexagonal structure, taken by single columns. It has 22 high summits in PET-MAD, of which r²SCAN+rVV10 refined 1.", "barrier_meV_per_formula_unit": {"r²SCAN+rVV10": 57.7, "r²SCAN": 56.4, "PBEsol": 48.2, "LDA": 48.2, "HSE06": 59.0}, "PET-MAD": {"deepest_well_on_the_way_under_both_polar_states_meV_per_formula_unit": 5}, "r²SCAN+rVV10": {"barrier_eV_per_cell": 2.77, "barrier_over_the_lowest_uniform_one": 0.3, "columns_at_the_top": {"under a fifth of the way": 5, "on their way": 1, "over four fifths of the way": 18}}, "top": {"r²SCAN+rVV10": {"a_A": 3.18, "c_A": 5.002, "c_over_a": 1.573, "mean_u": 0.5608, "least_and_most_buckling_of_a_column_A": [-0.8, 0.83], "volume_per_cation_site_A3": 21.91, "by_element": {"Al": {"coordination": 3.9, "bond_A": 1.89, "bader_charge_e": 2.49}, "Sc": {"coordination": 4.1, "bond_A": 2.093, "bader_charge_e": 1.88}, "B": {"coordination": 3.0, "bond_A": 1.533, "bader_charge_e": 2.23}, "N": {"coordination": 2.8, "bond_A": 1.781, "bader_charge_e": -2.25}}}, "gap_eV": {"r²SCAN+rVV10": 2.46, "HSE06": 3.3}}}, "changes": {"from": "AlN with Sc on 33.3% of the cation sites, stress-free", "the barrier to uniform reversal by the layered hexagonal structure, in meV per formula unit": {"r²SCAN+rVV10": 110.0, "r²SCAN": 105.9, "PBEsol": 104.2, "LDA": 108.8, "HSE06": 115.4, "methods_agree_on_the_sign": "yes"}, "the barrier on the lowest free path found, in meV per formula unit": {"r²SCAN+rVV10": -2.3, "r²SCAN": -1.7, "HSE06": 2.1, "methods_agree_on_the_sign": "no"}, "the polarisation that reverses by the layered hexagonal structure, in μC/cm²": {"r²SCAN+rVV10": -7.9, "r²SCAN": -7.8, "PBEsol": -8.5, "methods_agree_on_the_sign": "yes"}}, "r²SCAN+rVV10_structure_at_the_top_by_the_layered_hexagonal_structure": {"cell_A": [[9.954, 0.0, 0.0], [0.0, 11.494, 0.0], [0.0, 0.0, 8.9]], "fractional_positions": {"Al": "0.0014 0.0187 0.9624; 0.1678 0.2577 0.9816; 0.9975 0.1685 0.2184; 0.9977 0.0169 0.4840; 0.0042 0.1812 0.7250; 0.1577 0.9239 0.2304; 0.9838 0.4949 0.5002; 0.9702 0.6740 0.7240; 0.1617 0.9186 0.7151; 0.3268 0.1669 0.2223; 0.5041 0.4130 0.2300; 0.5019 0.2559 0.4717; 0.3386 0.4963 0.9778; 0.5077 0.7324 0.9694; 0.5151 0.9150 0.2162; 0.5247 0.7448 0.4866; 0.5208 0.9048 0.7369; 0.8270 0.2595 0.9328; 0.6769 0.1609 0.2593; 0.8371 0.2595 0.5007; 0.6698 0.1576 0.6923; 0.8449 0.9180 0.2349; 0.6842 0.5012 0.4844; 0.8295 0.9191 0.7168", "Sc": "0.1593 0.4174 0.2369; 0.0091 0.4921 0.9485; 0.1591 0.7572 0.9743; 0.1397 0.7497 0.4658; 0.3403 0.9927 0.9734; 0.5090 0.2557 0.9840; 0.3459 0.9985 0.4737; 0.3282 0.1712 0.7289; 0.5213 0.4246 0.7294; 0.3349 0.6717 0.2258; 0.3377 0.4943 0.4746; 0.3296 0.6641 0.7223; 0.6793 0.0076 0.9784; 0.8384 0.4172 0.2125; 0.8293 0.7565 0.9779; 0.6838 0.6675 0.2227", "B": "0.1579 0.2451 0.4748; 0.2035 0.3840 0.6750; 0.9968 0.6754 0.1870; 0.6827 0.9468 0.4769; 0.8137 0.4871 0.7792; 0.6550 0.5046 0.0118; 0.8266 0.6910 0.4769; 0.6764 0.6686 0.7648", "N": "0.9993 0.0092 0.2385; 0.1618 0.2385 0.2077; 0.0250 0.1845 0.4879; 0.1568 0.3871 0.5010; 0.0026 0.0084 0.7116; 0.1617 0.2803 0.7508; 0.9979 0.1818 0.9588; 0.1842 0.4173 0.0026; 0.0040 0.5427 0.2423; 0.1395 0.7533 0.2233; 0.9573 0.6638 0.5078; 0.1568 0.9250 0.4723; 0.9510 0.5092 0.7308; 0.1420 0.7531 0.7248; 0.9967 0.6620 0.9860; 0.1543 0.9325 0.9771; 0.3427 0.9958 0.2316; 0.4958 0.2479 0.2413; 0.3017 0.1862 0.4773; 0.5215 0.4210 0.4838; 0.3431 0.9785 0.7224; 0.5106 0.2476 0.7212; 0.3277 0.1681 0.9771; 0.5185 0.4389 0.9822; 0.3454 0.4946 0.2415; 0.5098 0.7569 0.2359; 0.3429 0.6786 0.4836; 0.5472 0.9087 0.4840; 0.3053 0.4754 0.7217; 0.5364 0.7312 0.7248; 0.3407 0.6596 0.9740; 0.5129 0.8915 0.9734; 0.6755 0.9962 0.2218; 0.8377 0.2427 0.2266; 0.6670 0.1777 0.4735; 0.8336 0.4154 0.4655; 0.6689 0.0001 0.7358; 0.8312 0.2403 0.7151; 0.6794 0.1789 0.9802; 0.7958 0.4382 0.9564; 0.6586 0.4939 0.2152; 0.8694 0.7524 0.2174; 0.6931 0.6658 0.4580; 0.8215 0.9351 0.4833; 0.6913 0.5365 0.7165; 0.8021 0.7498 0.7433; 0.6596 0.6384 0.9741; 0.8561 0.9279 0.9718"}}, "run_times": ["one route's r²SCAN+rVV10 relaxations and elastic bands in our DFT code, with starts and steps from PET-MAD (96 atoms): 898 s on 8 vCPUs (AMD EPYC).", "a search for paths with PET-MAD, and its r²SCAN+rVV10 saddles in our DFT code, 2 runs (96 atoms): 2,741 to 4,194 s each on 16 vCPUs (AMD EPYC, Intel Xeon).", "r²SCAN+rVV10 single points in our DFT code, with a search for lower electronic states and Bader charges (96 atoms): 468 s on 16 vCPUs (AMD EPYC).", "the phases, bands and saddle relaxed again in r²SCAN, in our DFT code, with steps from PET-MAD (96 atoms): 700 s on 8 vCPUs (AMD EPYC).", "r²SCAN single points in our DFT code, with a search for lower electronic states (96 atoms): 188 s on 16 vCPUs (AMD EPYC).", "the phases, bands and saddle relaxed again in PBEsol, in our DFT code, with steps from PET-MAD (96 atoms): 782 s on 8 vCPUs (AMD EPYC).", "PBEsol single points in our DFT code, with a search for lower electronic states (96 atoms): 58 s on 16 vCPUs (AMD EPYC).", "the phases, bands and saddle relaxed again in LDA, in our DFT code, with steps from PET-MAD (96 atoms): 986 s on 8 vCPUs (AMD EPYC).", "LDA single points in our DFT code, with a search for lower electronic states (96 atoms): 51 s on 16 vCPUs (AMD EPYC).", "HSE06 single points in our DFT code, with a search for lower electronic states (96 atoms): 52 s on one H200.", "r²SCAN+rVV10 single points in our DFT code, with a search for lower electronic states and Berry phases (96 atoms): 265 s on 16 vCPUs (AMD EPYC).", "r²SCAN single points in our DFT code, with a search for lower electronic states and Berry phases (96 atoms): 305 s on 16 vCPUs (AMD EPYC).", "PBEsol single points in our DFT code, with a search for lower electronic states and Berry phases (96 atoms): 68 s on 16 vCPUs (AMD EPYC).", "LDA single points in our DFT code, with a search for lower electronic states and Berry phases (96 atoms): 65 s on 16 vCPUs (AMD EPYC)."]}